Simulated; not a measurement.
{"formula": "SrNiAuGa2", "space_group": "P4/nmm", "property": "plasma frequency and Fermi velocity", "method": {"name": "r²SCAN", "program": "The DFT code and BoltzTraP2 26.3.1", "known_error": "In our tests on 28 metals, its plasma frequencies missed the measured ones by 13% in the median and were mostly too high, most of all in the magnets Fe and FeSn, at 1.7 and 2.6 times the measured."}, "notes": ["BoltzTraP2 interpolated the bands from 252 irreducible k-points. The sums over the Fermi surface are at 300 K, without spin–orbit coupling. The plasma frequency is Drude's, unscreened. All electrons are taken to have one mean free path λ, which isn't calculated. Correlations that make electrons heavier are left out."], "structure": {"origin_choice": 2, "cell": {"a": 4.338, "c": 10.404}, "sites": [["Sr", "2c", 0.25, 0.25, 0.2347], ["Ni", "2a", 0.75, 0.25, 0], ["Au", "2c", 0.25, 0.25, 0.6447], ["Ga", "2b", 0.75, 0.25, 0.5], ["Ga", "2c", 0.25, 0.25, 0.9031]], "relaxed_in": "r²SCAN", "starting_structure": "a calculated one from the Open Quantum Materials Database"}, "values": {"plasma_frequency_eV": 4.63, "rms_fermi_velocity_1e5_m_per_s": 5.92, "resistivity_times_mean_free_path_1e-16_ohm_m2": 14.0, "lowest_plasma_frequency_eV": 3.09, "highest_plasma_frequency_eV": 5.24, "resistivity_times_mean_free_path_along_best_axis_1e-16_ohm_m2": 10.9, "resistivity_times_mean_free_path_along_worst_axis_1e-16_ohm_m2": 33.0}, "ground_state": {"method": "r²SCAN", "program": "dft", "energy_above_hull_meV_per_atom": 68, "magnetic_order": "none"}, "notes_on_the_results": {"notes": ["The plasma frequency is 5.24 eV in the ab plane and 3.09 along c, with a root mean square of 4.63. On their own k-mesh, these sums have 0.46 states per eV and atom at the Fermi level.", "The resistivity times λ is 10.9 × 10⁻¹⁶ Ω m² in the ab plane and 33.0 along c, with a harmonic mean of 14.0."]}, "run_times": {"this_property": ["r²SCAN single point with band energies (10 atoms, 256 k-points, bands at 50 k-points): 24 s on 4 vCPUs (Intel Xeon).", "r²SCAN single point with band energies, 4 runs (10 atoms, 256 k-points): from 11 s (bands at 252 k-points) to 18 s (bands at 320 k-points) on 16 vCPUs (AMD EPYC), summing to 60 s.", "BoltzTraP2, band interpolation and Boltzmann transport, 3 runs (10 atoms, 8 bands): from 9 s (50 irreducible k-points) to 9 s (252 irreducible k-points) on 4 vCPUs (AMD EPYC), summing to 27 s.", "Together these used 19 vCPU-minutes."]}}